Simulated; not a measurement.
{"formula": "Cs2HgSnCl6", "space_group": "Fm-3m", "property": "relaxed structure and formation energy", "method": {"name": "r²SCAN+rVV10", "program": "dft"}, "notes": ["A learned potential took the relaxation's first steps, and DFT finished it. No distortion of lower symmetry was looked for, except any that an order of spins or orbitals brings, so the crystal may be unstable against one.", "The values with spin–orbit coupling rest on a further run, with no atom moved. All the others leave it out.", "The hull is built from a list of measured and predicted phases of these elements, in the same method. Most of those were relaxed by a learned potential and then loosely by DFT, which in a few left the potential's cell as it was.", "Our list of phases has no other structure of this formula, so none was compared."], "caution": "Some of these results are doubtful; see the notes after them.", "values": {"formation_energy_eV_per_atom": -1.606, "energy_above_hull_meV_per_atom": 88, "cohesive_energy_eV_per_atom": 2.97, "band_gap_eV": 0.69, "gap_is_direct": false, "least_direct_gap_eV": 1.54, "density_g_per_cm3": 4.23, "volume_Å3_per_atom": 31.33, "magnetic_order": "none", "formation_energy_with_spin_orbit_eV_per_atom": -1.599, "band_gap_with_spin_orbit_eV": 0.67, "least_direct_gap_with_spin_orbit_eV": 1.53, "dimensions_of_bonding": 3, "is_polar": false, "nearest_neighbours_Å": {"Hg–Cl": 2.66, "Sn–Cl": 2.73, "Cs–Cl": 3.81}, "neighbours": {"Cs": "12 Cl at 3.81 Å [CsCl₁₂ cuboctahedron]", "Hg": "6 Cl at 2.66 Å [HgCl₆ octahedron]", "Sn": "6 Cl at 2.73 Å [SnCl₆ octahedron]", "Cl": "1 Hg at 2.66 Å, 1 Sn at 2.73 Å (Hg–Cl–Sn 180°) and 4 Cs at 3.81 Å"}, "lowest_mixture_of_other_formulas": [{"formula": "Cs2SnCl6", "space_group": "Fm-3m", "share_of_atoms": 0.9, "formation_energy_eV_per_atom": -1.883, "structure_is_from": "the Materials Project"}, {"formula": "Hg", "share_of_atoms": 0.1}], "energy_above_that_mixture_meV_per_atom": 88}, "structure": {"cell": {"a": 10.781}, "sites": [["Cs", "8c", 0.25, 0.25, 0.25], ["Hg", "4a", 0, 0, 0], ["Sn", "4b", 0.5, 0.5, 0.5], ["Cl", "24e", 0.2466, 0, 0]], "relaxed_in": "r²SCAN+rVV10", "before_relaxation": {"source": "a calculated one from the Alexandria database", "space_group": "Fm-3m", "cell": {"a": 11.004}, "sites": [["Cs", "8c", 0.25, 0.25, 0.25], ["Hg", "4a", 0, 0, 0], ["Sn", "4b", 0.5, 0.5, 0.5], ["Cl", "24e", 0.2474, 0, 0]]}}, "notes_on_the_results": {"notes": ["With a gap as narrow as this crystal's, r²SCAN+rVV10 can put the wrong valley lowest, as it does in Ge.", "Through its 6 Cl, Hg shares corners with 6 Sn. Through its 6 Cl, Sn shares corners with 6 Hg. That count leaves out Cs.", "The formation energy is relative to bcc Cs, solid Hg, grey Sn and Cl₂ molecules.", "No moments survive from a start with parallel spins.", "The band gap is indirect, from X to L. The least direct gap lies at a point near k = (0.81, 0.33, 0.33). Here k is in the reciprocal axes of the conventional cell.", "At its size, the gap in r²SCAN+rVV10 is typically 20 to 40% too narrow, by our tests, and can be under half the real one."], "on_the_method": {"known_error": "On compounds with a large volume per atom in our tests, it missed measured formation enthalpies by 0.06 eV per atom and volumes by 1.7% on average. Its competing phases and elements may have used any of our builds. Put on one zero, their energies agreed within 0.13 meV per atom in nine of ten, but about one magnetic run in fifty ended in another state."}}, "run_times": {"relaxation_and_ground_state": ["The learned potential PET-MAD, first guess at the structure, which DFT may not use (10 atoms): 32 s on 4 vCPUs (Intel Xeon).", "r²SCAN+rVV10 single point, 3 runs (10 atoms): from 10 s (3×3×3 k-mesh, spin-polarised) to 12 s (4×4×4 k-mesh) on 4 vCPUs (Intel Xeon), summing to 33 s.", "r²SCAN+rVV10 relaxation (10 atoms, 3×3×3 k-mesh, 4 steps): 11 s on 4 vCPUs (Intel Xeon).", "r²SCAN+rVV10 single point with band energies, 3 runs (10 atoms, 4×4×4 k-mesh): from 9 s (bands at 34 k-points) to 17 s (bands at 30 k-points) on 4 vCPUs, summing to 43 s.", "r²SCAN+rVV10+SOC single point with band energies (10 atoms, 4×4×4 k-mesh, bands at 10 k-points): 13 s on 16 vCPUs (Intel Xeon).", "Together these used 11 vCPU-minutes."]}}